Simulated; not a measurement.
{"conductor": "Cu (fcc)", "boundary": "Σ13 (431)[-111] symmetric tilt boundary", "disorientation_deg": 27.8, "guest": "N", "series": ["The resistance that guests add to the Σ13 (431)[-111] symmetric tilt boundary of Cu (fcc)", "The resistance that N adds to conductors' grain boundaries"], "method": "Landauer transmission at zero bias between two semi-infinite perfect crystals, from plane-wave PAW DFT in our DFT code, in r²SCAN, PBEsol and LAK (the meta-GGA of Lebeda, Aschebrock and Kümmel), all on one structure. The junction's potential comes from a slab of 139 atoms, with about 15 Å or more of each crystal, k-points that span 38 Å or more, a Gaussian smearing of 0.1 eV and no search for lower electronic states. Each crystal's potential comes from a bulk run of its own. The plane waves fade out smoothly around 510 eV in r²SCAN, 480 eV in PBEsol and 570 eV in LAK. The conductance per area, G, is averaged over the electrons' energies at 300 K, with the atoms at rest, and is summed over 406 inequivalent k-points in r²SCAN, which the program refined. With G₁ and G₂ the perfect crystals' ballistic conductances, the specific resistance is 1/G − (1/G₁ + 1/G₂)/2, a formula that takes the arriving electrons' directions to be randomised. 1 fΩ m² is 10⁻¹⁵ Ω m². Those sizes and methods are of the cell with 3.07 guests per nm². The clean boundary has the same cutoffs, in its own repeat.", "structure_found_by": "The clean boundary is flat, ordered and at 0 K. 692 trials on interatomic potentials, ranked by the learned potential PET-MAD, proposed its forms. r²SCAN relaxed the best in a periodic bicrystal, whose boundaries are about 12 Å apart, and this is the lowest that ended soundly, or the simplest that ties with it. It was then set between two perfect crystals at r²SCAN's lattice, which were held at the offset of that bicrystal's grains, and r²SCAN relaxed the 19 Å between them again, in a slab with about 7 Å or more of each. At 1.02 guests per nm², a learned potential proposed the guest's sites, r²SCAN relaxed 9 of them, and the lowest sound one was taken. Each denser cell starts from that site in a smaller repeat, with no new search, so it needn't be the lowest form at its coverage, and whether it would form wasn't calculated. Every cell was relaxed as a bicrystal with guests at one of its two boundaries, whose grains could part and slide, and then between perfect crystals as the clean one was. The guests are an ordered array, and not a random one. The dilute guest had no moment over 0.1 μB, so no cell has spin.", "tests": "On 15 ordered grain boundaries in 11 conductors, 25 Å of each crystal in the slab changed the resistance by at most 0.5%. Relaxing a region about 10 Å thicker around each of those boundaries changed its resistance by at most 2%. As a second code, SIESTA with TBtrans repeated 200 of our smaller ordered boundaries in PBEsol, on the same structures and by the same formula. Of those, 95 had a guest, and 183 were drawn at random. It gave no result on 2 more. Our DFT code's whole resistance differed from SIESTA's by a median 1.3%, and by at most 20%. In seven null tests, in which the guest was the host's own atom in a shaken supercell, the resistance came within 1.5% of the clean boundary's, and our margin for a real change is twice that. Without the refined run, what the guests add in the main method moved by a median 0.2% of the clean boundary's resistance, and by at most 3%, in 51 cells of 19 cases. A null test at copper's coherent twin was then 3.6% off, so without that run the margin is 7% at a boundary that reflects under a tenth.", "lab_check": "We found no usable measurement of what a known amount of an impurity adds to a boundary's resistance. On elemental metals' clean boundaries this method missed its lab check, as in earlier studies, since real polycrystals resisted up to several times as much.", "the_dilute_site": {"about": "In r²SCAN, PBEsol and RPBE, on r²SCAN's structures, scaled to each method's lattice, at a fixed length and at 0 K. A negative energy favours the boundary over the guest's lowest site in the bulk. In 20 tests, twice the area moved such an energy by about 0.04 eV on average (3 to 6% of the mean size), and by 0.2 eV at most. The lab check above isn't of these energies.", "sort": "an added atom", "distance_from_the_boundary's_plane_A": 1.21, "segregation_energy_eV": {"r²SCAN": -0.76, "PBEsol": -0.77, "RPBE": -0.55}}, "by_coverage": [{"guests_per_nm2": 1.02, "guests'_spacing_along_their_rows_and_between_those_A": [9.8, 10.0], "doubts": ["Some of these results are doubtful; see the notes after them."], "results": {"r²SCAN": {"specific_resistance_fOhm_m2": 0.266, "conductance_per_fOhm_m2": 0.8851, "perfect_crystal's_ballistic_conductance_per_fOhm_m2": 1.16, "percent_of_channels_reflected": 23.6, "program's_estimate_of_the_k_sum's_error_in_the_conductance_percent": 0.7}, "PBEsol": {"specific_resistance_fOhm_m2": 0.264, "conductance_per_fOhm_m2": 0.8869, "perfect_crystal's_ballistic_conductance_per_fOhm_m2": 1.16, "percent_of_channels_reflected": 23.4, "program's_estimate_of_the_k_sum's_error_in_the_conductance_percent": 0.7}, "LAK": {"specific_resistance_fOhm_m2": 0.27, "conductance_per_fOhm_m2": 0.8811, "perfect_crystal's_ballistic_conductance_per_fOhm_m2": 1.16, "percent_of_channels_reflected": 23.8, "program's_estimate_of_the_k_sum's_error_in_the_conductance_percent": 0.6}}, "clean_boundary's_specific_resistance_fOhm_m2": {"r²SCAN": 0.141, "PBEsol": 0.141, "LAK": 0.146}, "added_resistance_fOhm_m2": {"r²SCAN": 0.125, "PBEsol": 0.123, "LAK": 0.123}, "added_as_percent_of_the_clean": {"r²SCAN": 88, "PBEsol": 88, "LAK": 84}, "agreement": "All 3 methods with a value have it raise the resistance, by 84% to 88%.", "in_r²SCAN": {"guest's_neighbours_within_1.25_times_its_shortest_bonds_A": {"Cu": [2.02, 2.02, 2.04, 2.06, 2.07, 2.07, 2.08]}, "widening_over_the_clean_boundary_A": 0.04, "grains'_slide_from_the_start_A": 0.58, "largest_change_in_a_distance_under_3.5_A_from_the_start_A": 0.58, "guest's_Bader_charge_e": -1.23}, "notes_on_the_results": {"doubts": ["From its start at the searched site the grains slid by 0.6 Å, and neighbours' distances changed by up to 0.6 Å. So the boundary has changed its form, and the added resistance includes that.", "In r²SCAN and PBEsol and LAK this cell or the clean one lacks the second, refined self-consistent run, so their difference is less sure."]}}, {"guests_per_nm2": 3.07, "guests'_spacing_along_their_rows_and_between_those_A": [5.7, 5.8], "doubts": ["Some of these results are doubtful; see the notes after them."], "results": {"r²SCAN": {"specific_resistance_fOhm_m2": 0.579, "conductance_per_fOhm_m2": 0.6926, "perfect_crystal's_ballistic_conductance_per_fOhm_m2": 1.16, "percent_of_channels_reflected": 40.1, "program's_estimate_of_the_k_sum's_error_in_the_conductance_percent": 0.6}, "PBEsol": {"specific_resistance_fOhm_m2": 0.574, "conductance_per_fOhm_m2": 0.6956, "perfect_crystal's_ballistic_conductance_per_fOhm_m2": 1.16, "percent_of_channels_reflected": 39.9, "program's_estimate_of_the_k_sum's_error_in_the_conductance_percent": 0.6}, "LAK": {"specific_resistance_fOhm_m2": 0.584, "conductance_per_fOhm_m2": 0.689, "perfect_crystal's_ballistic_conductance_per_fOhm_m2": 1.15, "percent_of_channels_reflected": 40.3, "program's_estimate_of_the_k_sum's_error_in_the_conductance_percent": 0.6}}, "clean_boundary's_specific_resistance_fOhm_m2": {"r²SCAN": 0.141, "PBEsol": 0.141, "LAK": 0.146}, "added_resistance_fOhm_m2": {"r²SCAN": 0.437, "PBEsol": 0.433, "LAK": 0.438}, "added_as_percent_of_the_clean": {"r²SCAN": 309, "PBEsol": 308, "LAK": 299}, "agreement": "All 3 methods with a value have it raise the resistance, by 299% to 309%.", "in_r²SCAN": {"guest's_neighbours_within_1.25_times_its_shortest_bonds_A": {"Cu": [2.0, 2.02, 2.03, 2.06, 2.08, 2.1, 2.1]}, "widening_over_the_clean_boundary_A": 0.07, "grains'_slide_from_the_start_A": 0.56, "largest_change_in_a_distance_under_3.5_A_from_the_start_A": 0.39, "guest's_Bader_charge_e": -1.23}, "notes_on_the_results": {"doubts": ["From its start at the searched site the grains slid by 0.6 Å, and neighbours' distances changed by up to 0.4 Å. So the boundary has changed its form, and the added resistance includes that.", "In r²SCAN and PBEsol and LAK this cell or the clean one lacks the second, refined self-consistent run, so their difference is less sure."]}}], "the_boundary": {"about": "In r²SCAN, for the clean boundary in the periodic bicrystal. A bond joins atoms within 3.05 Å. An atom is disturbed if its neighbours lie, as a root mean square, over a tenth of the shortest bond from their places in either grain.", "lattice_constants_A": [3.576, 3.576, 3.576], "energy_J_m2": 0.94, "excess_volume_A3_per_A2": 0.28, "repeat's_area_A2": 32.6, "the_boundary's_plane_is": "a mirror", "disturbed_atoms_per_nm2": 36.8, "net_bonds_missing_per_nm2": 24.5, "shortest_distances_A": {"bicrystal": {"Cu–Cu": 2.29}, "bulk": {"Cu–Cu": 2.53}}}, "structure_at_3.07_guests_per_nm2": {"guest's_place_among_the_atoms_between_counted_from_0": 23, "repeat_in_the_plane_A": [[6.1932, 0.0, 0.0], [2.0644, 5.2632, 0.0]], "lower_crystal": {"fills_the_heights_below_A": 2.937, "vectors_A": [[2.0644, 5.2632, 0.0], [-6.1932, 0.0, 0.0], [-2.0644, 1.417, 0.3506]], "atoms_A": [["Cu", 2.046, 0.661, 6.268]]}, "atoms_between_A": [["Cu", 2.043, 3.696, 3.114], ["Cu", 6.173, 5.11, 3.46], ["Cu", 2.041, 1.275, 3.809], ["Cu", 6.175, 2.684, 4.178], ["Cu", 4.102, 4.104, 4.51], ["Cu", 6.166, 0.253, 4.876], ["Cu", 4.116, 1.679, 5.194], ["Cu", 2.04, 3.094, 5.584], ["Cu", 6.162, 4.494, 5.917], ["Cu", 2.04, 0.663, 6.239], ["Cu", 6.201, 2.06, 6.664], ["Cu", 4.089, 3.484, 6.965], ["Cu", 2.012, 4.921, 7.352], ["Cu", 4.124, 1.096, 7.588], ["Cu", 2.063, 2.453, 8.086], ["Cu", 6.144, 3.849, 8.355], ["Cu", 2.004, 0.047, 8.636], ["Cu", 6.315, 1.493, 9.367], ["Cu", 4.099, 2.923, 9.512], ["Cu", 1.985, 4.265, 9.761], ["Cu", 4.059, 0.471, 9.856], ["Cu", 2.127, 2.067, 10.975], ["Cu", 6.166, 3.469, 11.002], ["N", 5.037, 1.821, 11.004], ["Cu", 4.002, 4.921, 11.011], ["Cu", 4.074, 0.45, 12.158], ["Cu", 1.991, 4.233, 12.251], ["Cu", 4.102, 2.899, 12.493], ["Cu", 6.343, 1.469, 12.611], ["Cu", 2.014, 0.015, 13.382], ["Cu", 6.153, 3.816, 13.653], ["Cu", 2.072, 2.419, 13.924], ["Cu", 4.133, 1.059, 14.426], ["Cu", 2.021, 4.882, 14.658], ["Cu", 4.099, 3.445, 15.045], ["Cu", 6.212, 2.021, 15.341], ["Cu", 2.05, 0.623, 15.775], ["Cu", 6.172, 4.452, 16.092], ["Cu", 2.05, 3.052, 16.426], ["Cu", 4.127, 1.638, 16.82], ["Cu", 6.177, 0.21, 17.132], ["Cu", 4.114, 4.059, 17.503], ["Cu", 6.186, 2.639, 17.834], ["Cu", 2.053, 1.231, 18.204], ["Cu", 6.184, 5.066, 18.55], ["Cu", 2.056, 3.651, 18.897], ["Cu", 4.122, 2.236, 19.261], ["Cu", 6.186, 0.817, 19.596], ["Cu", 4.122, 4.665, 19.952], ["Cu", 6.19, 3.242, 20.298], ["Cu", 2.059, 1.827, 20.658], ["Cu", 4.126, 0.407, 21.005], ["Cu", 2.061, 4.255, 21.354]], "upper_crystal": {"fills_the_heights_above_A": 21.53, "vectors_A": [[-2.0644, -5.2632, 0.0], [6.1932, 0.0, 0.0], [2.0644, -1.417, 0.3506]], "atoms_A": [["Cu", 2.062, 1.216, 18.199]]}}, "run_times": ["r²SCAN relaxation between two leads, in our DFT code (92 atoms): 11 s on one H200.", "r²SCAN relaxation of a bicrystal and its third vector, in our DFT code (205 atoms): 25 s on one H100.", "r²SCAN relaxation of a bicrystal and its third vector, in our DFT code (204 atoms): 104 s on 32 vCPUs (AMD EPYC).", "r²SCAN relaxation between two leads, in our DFT code, 2 runs (93 to 277 atoms): 15 to 34 s each on one H100.", "r²SCAN transmission in our DFT code, 3 runs (138 to 415 atoms): 83 to 517 s each on one H100.", "PBEsol transmission in our DFT code, 3 runs (138 to 415 atoms): 76 to 482 s each on one H100.", "LAK transmission in our DFT code, 2 runs (139 to 415 atoms): 93 to 602 s each on one H100.", "LAK transmission in our DFT code (138 atoms): 2,374 s on 32 vCPUs (AMD EPYC).", "r²SCAN relaxation of a bicrystal and its third vector, in our DFT code, 2 runs (68 to 69 atoms): 119 to 907 s each on 16 vCPUs (Intel Xeon)."]}